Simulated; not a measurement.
{"formula": "Sr3In8Al3", "space_group": "Immm", "property": "optical response and colour of a metal", "method": {"name": "r²SCAN", "program": "dft", "known_error": "In our tests on 21 metals, its reflectance near 633 nm missed the measured one by 4 percentage points in the median, but by 19 to 28 in copper, TiN and AuAl₂, and in an earlier test by 38 in VN."}, "notes": ["The spectrum is that of independent particles, without local fields or spin–orbit coupling. The free electrons' damping isn't calculated, but taken as 0.1 eV. The transitions between bands are smeared by 0.1 eV, and their lifetimes, which would smooth peaks and dips, are left out.", "A reflectance is a flat surface's at normal incidence, and the colour is that of its mirror reflection in daylight. They and ε are means over polarisations. The film is free-standing and has that mean ε, and the sunlight is AM1.5G. The sphere is far smaller than the wavelength, and a value for a range is a mean over photon energy. The dip is the lowest clear local minimum from 390 to 750 nm, and its place is only rough.", "The lowest plasmon is taken as the first energy at which ε₁ rises through zero with an ε₂ under 2, or under 5 if that zero is sharp. The strongest peak of energy loss can lie far higher. Over 8 eV ε₁ often grazes zero, so the plasmon can be many eV wide, and another zero could have counted. Its energy hasn't been tested against measurement."], "structure": {"cell": {"a": 4.881, "b": 10.947, "c": 13.775}, "sites": [["Sr", "2a", 0, 0, 0], ["Sr", "4i", 0, 0, 0.3072], ["In", "8l", 0, 0.2867, 0.1362], ["In", "8l", 0, 0.3664, 0.3472], ["Al", "2d", 0.5, 0, 0.5], ["Al", "4h", 0, 0.1865, 0.5]], "relaxed_in": "r²SCAN", "starting_structure": "a calculated one from the Alexandria database"}, "values": {"unscreened_plasma_energy_of_free_electrons_eV": 4.53, "least_unscreened_plasma_energy_over_polarisations_eV": 3.75, "polarisation_of_plasmon_and_onset": "along a", "lowest_plasmon_eV": 11.39, "interband_onset_eV": null, "reflectance_percent": {"450 nm": 70, "550 nm": 69, "633 nm": 66, "650 nm": 66}, "permittivity_at_633_nm": {"ε1": -10, "ε2": 29}, "dip_in_reflectance": {"wavelength_nm": 690, "reflectance_percent": 66}, "interband_ε2": {"0.5 eV": 79, "0.75 eV": 61, "1 eV": 45, "1.25 eV": 40, "1.5 eV": 32, "2 eV": 28, "3 eV": 12, "5 eV": 3.2}, "plasmonic_quality_−ε1/ε2_at_633_nm": 0.35, "colour_CIELAB": {"L*": 86, "a*": -1, "b*": -1, "C*": 2}, "sunlight_absorbed_by_an_opaque_piece_percent": 30, "daylight_through_a_10_nm_film_percent": 15, "width_of_hyperbolic_range_eV": 0.0, "absorption_of_a_small_sphere_in_water_um2_per_um3": {"400 to 700 nm": 11, "700 to 1350 nm": 3.8}, "mean_interband_ε2_from_800_to_2500_nm": 49}, "ground_state": {"method": "r²SCAN", "program": "dft", "energy_above_hull_meV_per_atom": 82, "magnetic_order": "none"}, "notes_on_the_results": {"notes": ["The free electrons' plasma energy is 4.53 eV (5.2 along a, 3.8 along b and 4.5 along c). The plasmon is given for light polarised along a, where the crystal conducts best. With the transitions between bands, the lowest plasmon lies at 11.39 eV, where that polarisation's ε₁ rises through zero and ε₂, with the free electrons' part, is 0.19.", "For light polarised along a, the ε₂ of the transitions between bands is already over 1 at 0.3 eV, the lowest energy that is looked at, so no onset is given. A clear window, in which it stays under 1 just above the plasmon, is looked for only where the plasmon lies under 5 eV.", "At 633 nm, depending on the polarisation, it reflects 66% along a, 65% along b and 68% along c, a contrast of 3 points.", "The absorption of a small sphere of it in water has no strong, clear peak between 0.5 and 5 eV, but rises to 133 μm² per μm³ by 5 eV. The sphere's plasmon needs ε₁ near −3.5 and a small ε₂.", "From 0.49 eV to 0.59 eV, ε₁ is negative for one polarisation and positive for another. But to count as hyperbolic it has to be larger in size than ε₂ in both, and no such range is 0.05 eV wide. Within that stretch it comes nearest at 0.52 eV, where ε is −135 + 107i along a, 3.2 + 105i along b and −49 + 59i along c."]}, "run_times": {"this_property": ["r²SCAN single point with independent-particle optics (14 atoms, 160 k-points, 80-point k-mesh for the optics, 189 bands, k·p interpolation between the k-points): 2.9 min on 4 vCPUs (AMD EPYC)."]}}